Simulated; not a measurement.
{"formula": "ZnMnO3", "space_group": "Pnma", "property": "orbital make-up of the electronic states", "method": {"name": "r²SCAN+U (U = 1.7 eV on Mn), with Löwdin's projections of the states", "program": "our DFT code", "known_error": "In our tests on eleven compounds of Cr to Ni, VASP's U, which acts on other orbitals than our DFT code's, gave the d states 1 to 9 points more of the valence edge, in one made the lowest empty state another band's, and moved the d states' centre up by up to 0.4 eV and the anion's p down by up to 0.6 in the five where those were compared, while another choice of orbitals often changes a share by 10 to 60% of itself."}, "notes": ["Our DFT code projects the states on free atoms' orbitals, made orthogonal by Löwdin's method, and our own script averages over energy, so counts and shares are approximate.", "A shell's centre is the mean energy of the middle 80% of its filled states, over all its element's atoms, and its marks are the means around their 10% and 90% points. Its count includes its share of the bonds, so a formally empty shell has one too.", "What a shell has below the lowest energy that is counted, as in the 2s bands of N, O and F, is left out, so its count can be short.", "In our tests against measurement (in arXiv:1505.05245 and arXiv:2007.11150), r²SCAN put the d states of Zn and Cd 1.6 to 3.2 eV too high.", "Energies are from the valence-band top, and states are counted down to −12 eV, or −17 for Zn 3d. A shell may have gaps between its marks, so its centre is a mean and needn't be a level. Weight in a distant band can pull a mark far out, and the centre too.", "The U lowers the filled states of the shell that it acts on and raises the empty ones, so these figures depend on its size.", "The shares of the highest filled and the lowest empty state are means over any states that are degenerate with them. Those within 0.3 eV can differ, since a flatter band nearby can outweigh that state.", "The rest of the states lies in shells that aren't named, such as most elements' outer s, or in no orbital, as between the atoms. Most metals' empty p shells aren't projected on, so their neighbours' counts and shares take in part of that weight.", "The remaining notes are on the crystal's structure and ground state.", "In our tests on oxides, the gap in r²SCAN with a U missed measured ones by 0.5 eV on average, and was about as often too wide as too narrow.", "r²SCAN+U can choose the wrong magnetic order, or give one to a crystal that really has none."], "caution": "The crystal's structure or ground state is in some doubt; see the notes after the results.", "structure": {"cell": {"a": 9.446, "b": 2.934, "c": 8.053}, "sites": [["Zn", "4c", 0.1095, 0.25, 0.0943], ["Mn", "4c", 0.0694, 0.25, 0.6334], ["O", "4c", 0.025, 0.25, 0.8601], ["O", "4c", 0.0631, 0.25, 0.3947], ["O", "4c", 0.3037, 0.25, 0.1434]], "relaxed_in": "r²SCAN+U (U = 1.7 eV on Mn)", "starting_structure": "a calculated one from the Alexandria database"}, "values": {"filled_shells": {"Zn 3d": {"electrons_per_atom": 9.9, "centre_eV": -4.83, "lower_mark_eV": -6.0, "upper_mark_eV": -2.6}, "Mn 3d": {"electrons_per_atom": 4.8, "centre_eV": -4.15, "lower_mark_eV": -6.4, "upper_mark_eV": -1.6}, "O 2p": {"electrons_per_atom": 5.1, "centre_eV": -3.18, "lower_mark_eV": -6.0, "upper_mark_eV": -0.8}}, "shares_within_0.3_eV_of_the_valence_band_top_percent": {"O 2p": 80, "Zn 3d": 10, "Mn 3d": 9, "the rest": 1}, "shares_within_0.3_eV_of_the_conduction_band_bottom_percent": {"Mn 3d": 52, "O 2p": 36, "Zn 3d": 1, "the rest": 10}, "shares_of_the_highest_filled_state_percent": {"O 2p": 82, "Zn 3d": 11, "Mn 3d": 6, "the rest": 1}, "shares_of_the_lowest_empty_state_percent": {"Mn 3d": 53, "O 2p": 33, "Zn 3d": 1, "the rest": 13}, "other_spins_edge_below_the_valence_band_top_eV": 0.31, "other_spins_edge_above_the_conduction_band_bottom_eV": 0.78, "top_and_bottom_have_opposite_spins": false}, "ground_state": {"method": "r²SCAN+U", "program": "our DFT code", "energy_above_hull_meV_per_atom": 88, "magnetic_order": "ferromagnetic", "kind_of_order_is_decided_in_this_method": false}, "notes_on_the_results": {"notes": ["The remaining notes are on the crystal's structure and ground state.", "Another structure of this formula, one from the Materials Project in space group R-3, lies 81 meV per atom below the crystal.", "The magnetic order is undecided, since the lowest states are too close to rank with confidence.", "The gap depends on the order: in r²SCAN+U and on the same k-points, another state, with opposed spins and no net moment, has a gap that is 0.07 eV wider."]}, "run_times": {"this_property": ["Our DFT code, r²SCAN+U single point with density of states (20 atoms, 81 k-points, 798-point k-mesh for the density of states, spin-polarised): 68 s on 16 vCPUs (AMD EPYC)."]}}